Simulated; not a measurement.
{"series": "Reduction of Ge(IV) with 2 × chloride, at a net charge of q, to Ge(II), with a proton for each electron", "what_changes": "the net charge q, by protons", "about": "These values are gathered from the members' own records, and the series may have further members that aren't given here. A pair of members is compared in the methods that have both. The methods disagree on it if two put it in opposite orders, each by more than any stated margin, and it's otherwise too close to tell if one is within that margin. Signs are counted likewise. A percentage is null where the mean size is within the margin. Agreement between methods doesn't show that they're right.", "quantities": [{"quantity": "standard potential against the hydrogen electrode, in V, with no outer waters", "methods_and_checks": ["Single points in def2-TZVPD and SMD water, with any CCSD(T) in a local approximation (DLPNO) and near its basis limit, on B3LYP-D4's structures and vibrations of the lowest forms that a learned potential proposed, at 25 °C. Each species' form was chosen by ωB97M-V, allowing for outer waters, and so needn't be its lowest without them, or in another method. Against 76 potentials that were measured, or follow from measured constants, ωB97M-V's values with no outer waters were 0.47 V off on average (83% of their mean size), with a mean error of +0.43. The other methods' average misses were: PBE0-D3(BJ) 0.36, r²SCAN-D4 0.27, LC-ωPBE-D3(BJ) 0.44, CCSD(T) 0.29 (on 12). Between like-charged cases that differ only in the ion or the ligand, the 104 changes were off by 29% of their measured mean size, and 99% of the 83 of 0.2 V or more had the right sign. Within one oxidation state, the 46 changes were off by 18% of their measured mean size, and 100% of the 35 of 0.2 V or more had the right sign. The check of ωB97M-V, whose marks were 0.3 V, 50% and 85%, was missed."], "members": [{"member": "q = 0", "note": "[GeCl₂(OH)₂(H₂O)] + 2 H⁺ + 2 e⁻ ⇌ [GeCl₂(H₂O)] + 2 H₂O.", "ωB97M-V": 0.03, "PBE0-D3(BJ)": 0.04, "r²SCAN-D4": -0.09, "LC-ωPBE-D3(BJ)": -0.1, "CCSD(T)": 0.12}, {"member": "q = −1", "note": "[GeCl₂(OH)₃]⁻ + 2 H⁺ + 2 e⁻ ⇌ [GeCl₂(OH)]⁻ + 2 H₂O.", "ωB97M-V": -0.02, "PBE0-D3(BJ)": 0.0, "r²SCAN-D4": -0.13, "LC-ωPBE-D3(BJ)": -0.13, "CCSD(T)": 0.05}], "agreement": {"margin": 0.05, "all methods": {"on_each_member's_sign": {"agree": 0, "disagree": 1, "too_close_to_tell": 1}, "on_each_pair's_order": {"agree": 0, "disagree": 0, "too_close_to_tell": 1}}, "PBE0-D3(BJ) against ωB97M-V": {"on_each_member's_sign": {"agree": 0, "disagree": 0, "too_close_to_tell": 2}, "on_each_pair's_order": {"agree": 0, "disagree": 0, "too_close_to_tell": 1}, "mean_difference": 0.015, "mean_absolute_difference_as_percent_of_the_mean_size": null, "mean_absolute_difference_in_changes_between_members_as_percent_of_their_mean_size": null}, "r²SCAN-D4 against ωB97M-V": {"on_each_member's_sign": {"agree": 0, "disagree": 0, "too_close_to_tell": 2}, "on_each_pair's_order": {"agree": 0, "disagree": 0, "too_close_to_tell": 1}, "mean_difference": -0.115, "mean_absolute_difference_as_percent_of_the_mean_size": null, "mean_absolute_difference_in_changes_between_members_as_percent_of_their_mean_size": null}, "LC-ωPBE-D3(BJ) against ωB97M-V": {"on_each_member's_sign": {"agree": 0, "disagree": 0, "too_close_to_tell": 2}, "on_each_pair's_order": {"agree": 0, "disagree": 0, "too_close_to_tell": 1}, "mean_difference": -0.12, "mean_absolute_difference_as_percent_of_the_mean_size": null, "mean_absolute_difference_in_changes_between_members_as_percent_of_their_mean_size": null}, "CCSD(T) against ωB97M-V": {"on_each_member's_sign": {"agree": 0, "disagree": 0, "too_close_to_tell": 2}, "on_each_pair's_order": {"agree": 0, "disagree": 0, "too_close_to_tell": 1}, "mean_difference": 0.08, "mean_absolute_difference_as_percent_of_the_mean_size": null, "mean_absolute_difference_in_changes_between_members_as_percent_of_their_mean_size": null}}}]}